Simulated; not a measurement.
{"step": "W(CH3)2(CH)* → W(CH3)(CH)* + CH3*", "face": "W(110)", "about": "Part of a network of reactions for the thermal atomic layer deposition of W on itself. The slab was cut from the crystal at rev-vdW-DF2's lattice (a = 3.172 Å), and is 6.7 Å thick, with its lowest 50% of atoms held. In rev-vdW-DF2's tests of this slab with Cl, CO and an adatom, a finer k-mesh than the energies' moved an energy of adsorption by up to 0.04 eV (2.1%), a wider cell (where the site was the same) by 0.010 eV (0.5%), and more held layers by 0.02 eV (0.8%), where the percentages are of those energies' mean size.", "method": "Plane-wave PAW DFT in our DFT code. rev-vdW-DF2 made the structures and vibrations, from starts that learned potentials proposed, and r²SCAN+rVV10, optB88-vdW and RPBE are single points on those structures. optB88-vdW is close kin to rev-vdW-DF2, so their agreement shows little, and RPBE has no dispersion, so it binds large fragments too weakly. A star marks what is adsorbed. Each fragment is alone in its cell on a clean face, where a film that grows is crowded and rough. Energies are electronic, with no zero-point energy unless they say so. The slab is W64, with its lowest 32 atoms held, in a cell of 1.14 nm² by 25 Å, with a dipole correction. Its k-mesh is 3×3 for structures and 3×3 for energies, which are extrapolated from a Gaussian smearing of 0.2 eV. Each energy had a search for lower electronic states. rev-vdW-DF2's also tested for a magnet, and the other methods have spin only where it found one. Wavenumbers are with the slab held still, so by the reduced mass the stretch of a bond to one of its atoms is too low, by up to about half where that atom is much the lighter. Reactants and products are each at their lowest found, and apart, from runs that aren't among those timed here. Atoms count as bonded within 1.22 times the sum of their covalent radii plus 0.1 Å, and hollows of different stacking aren't told apart.", "search": "The learned potential PET-MAD began 18 scans and 40 guesses with the bonds half made, and refined the lowest, which it also tried at 24 other places. Another learned potential climbed from 32 copies of the lowest tops. DFT tried 5 of the lowest paths, and a lower one may exist. Moves between sites and conformers are taken to be faster than the step. One calculator jumped between all these structures, which is the likely cause of any warning on its trajectory's energy.", "known_errors": ["Against 15 barriers of small molecules on Ru, Rh, Ir and NiAl, derived from measurements (three are those of functionals that match molecular beams, one of them RPBE), the mean absolute error was 0.41 eV (46% of the mean size) in rev-vdW-DF2, 0.50 (55%) in r²SCAN+rVV10, 0.35 (39%) in optB88-vdW and 0.16 (18%) in RPBE. On average rev-vdW-DF2 put the 7 from the gas 0.56 eV (77%) too low, the 5 splittings on the surface 0.29 eV (31%) too low and the 3 recombinations 0.28 eV (22%) too high. In rev-vdW-DF2, 29 differences between them of over 0.2 eV (0.87 on average) were 58% off, and 86% had the right sign. So rev-vdW-DF2 missed our pass mark (0.2 eV and 25%, with differences under 50% off and 85% right in sign). RPBE met it. Trends between faces are barely tested. No measured case had a halogen, a precursor or a large ligand, or was on Mo or a silicide.", "In all 26 whole reactions that were checked against tabulated enthalpies (of metal halides, carbonyls and RuO₄), all four methods put the way from the gaseous precursor to the film too far uphill, by a mean 1.6 to 1.9 eV a molecule (47% to 57% of the mean size). Their spread doesn't show this error, and how it's shared among the steps is unknown.", "A random 162 steps were searched again on PET-MAD alone, about three times as hard and from another seed. In rev-vdW-DF2 its top was over 0.1 eV lower (about 14% of a typical barrier) in 24, and that much higher in 11. Only 10 of the lower ones were converged saddles that lead to the products, and those were at most 0.5 eV lower.", "As a test of the program alone, VASP made r²SCAN+rVV10 single points on the same structures for 1099 steps of smaller fragments without spin. Its barriers differed from our DFT code's by a mean 0.004 eV (0.6% of their mean size), and by at most 0.03."], "outcome": "The top is a saddle that was converged on DFT's forces, with a negative curvature along its mode. DFT relaxations from its two sides gave the structures before and after it. Those could stop at 0.05 eV/Å, so either may be a shelf and no true minimum.", "top_above_the_reactants_eV": {"rev-vdW-DF2": 0.53, "r²SCAN+rVV10": 0.56, "optB88-vdW": 0.56, "RPBE": 0.6, "range": "0.07 eV, 12% of their mean size (0.03 eV without RPBE)"}, "reaction_energy_eV": {"rev-vdW-DF2": -0.35, "r²SCAN+rVV10": -0.43, "optB88-vdW": -0.23, "RPBE": -0.08, "range": "0.35 eV, 128% of their mean size (0.20 eV without RPBE)", "signs": "agree"}, "rates": {"about": "By transition-state theory, at kT/h over the highest in free energy of the top and the two sides, with no tunnelling, diffusion or count of equivalent paths. Where two fragments meet, a constant is per site, and is to be multiplied by both coverages. The adsorbate's atoms vibrate harmonically on a rigid slab, with imaginary modes and those under 50 cm⁻¹ raised to that, which understates the entropy of what is loosely bound.", "°C": [200, 300, 400], "forward": {"rev-vdW-DF2_zero_point_change_to_the_top_eV": -0.01, "rev-vdW-DF2_prefactor_over_the_top_at_300_°C_per_s": "4.0e+12", "log10_rate_constant_per_s": {"rev-vdW-DF2": [6.9, 8.0, 8.7], "r²SCAN+rVV10": [6.7, 7.8, 8.5], "optB88-vdW": [6.6, 7.7, 8.4], "RPBE": [6.3, 7.4, 8.2], "range": [0.6, 0.6, 0.5], "range_without_RPBE": [0.3, 0.3, 0.3]}}, "backward": {"rev-vdW-DF2_zero_point_change_to_the_top_eV": 0.02, "rev-vdW-DF2_prefactor_over_the_top_at_300_°C_per_s": "5.4e+13", "log10_rate_constant_per_s": {"rev-vdW-DF2": [4.1, 5.8, 7.0], "r²SCAN+rVV10": [2.9, 4.8, 6.2], "optB88-vdW": [5.0, 6.6, 7.7], "RPBE": [6.2, 7.6, 8.5], "range": [3.3, 2.8, 2.3], "range_without_RPBE": [2.1, 1.8, 1.5]}}}, "in_rev-vdW-DF2": {"apart": {"W(CH3)2(CH)*": "W to 4 W; C to 1 W; H to 1 W; C to 3 W", "W(CH3)(CH)*": "W to 4 W; C to 1 W; H to 1 W; C to 3 W", "CH3*": "C to 3 W"}, "along_the_path": {"before": {"eV_against_the_top_on_the_structures_mesh": -0.04, "parting_W1–C2_Å": 2.68, "bonded": "W to 4 W; C to 2 W; H to 1 W; C to 3 W"}, "top": {"eV_against_the_top_on_the_structures_mesh": 0.0, "parting_W1–C2_Å": 3.03, "bonded": "W to 4 W; C to 2 W; H to 1 W; C to 3 W"}, "after": {"eV_against_the_top_on_the_structures_mesh": -0.43, "parting_W1–C2_Å": 3.59, "bonded": "W to 4 W; C to 3 W (×2); H to 1 W"}}, "at_the_top": {"bonds_to_the_slab_Å": {"W1–W(s)": [2.55, 2.58, 2.89, 2.96], "C2–W(s)": [2.36, 2.37], "H4–W(s)": [2.04], "C10–W(s)": [2.19, 2.24, 2.25]}, "own_bonds_Å": {"C2–H4": 1.15, "W1–C6": 2.15, "W1–C10": 2.08}, "bader_charge_e": -1.24, "bader_charges_e": {"W1": 0.74, "C2": -0.47, "C6": -0.46, "C10": -1.15}, "work_function_eV": {"clean": 5.02, "with_it": 4.53}, "d_band_centre_of_the_bonded_atoms_when_clean_eV": 0.0, "largest_move_of_a_slab_atom_Å": 0.15, "wavenumbers_cm-1": "136i 37 92 106 119 142 148 202 290 348 406 445 469 490 499 531 581 614 650 719 1126 1217 1318 1364 1367 1424 2415 2868 2880 2894 2906 2969 2971", "structure_Å": "W1 0.00 0.00 1.96; C2 0.79 2.92 1.96; H3 1.80 3.14 2.37; H4 0.23 3.92 2.07; H5 0.25 2.37 2.76; C6 -0.26 0.38 4.06; H7 -1.08 1.10 4.25; H8 -0.53 -0.57 4.56; H9 0.65 0.77 4.55; C10 0.30 -1.99 1.47; H11 0.32 -2.62 2.39; W(s) -1.06 -1.22 -0.05; W(s) -1.83 1.36 0.08; W(s) 1.86 -1.17 0.08; W(s) 0.95 1.46 0.10; W(s) -0.03 4.02 0.05; W(s) 0.01 -3.72 0.08"}}, "run_times": ["a search for a fragment's poses with the learned potential PET-MAD (75 atoms): 366 s on 16 vCPUs (AMD EPYC).", "a search for a step's saddles with the learned potential PET-MAD (75 atoms): 1,158 s on 16 vCPUs (AMD EPYC).", "rev-vdW-DF2 search for a saddle and its ends in our DFT code, with the learned potential PET-MAD choosing the steps, 2 runs (75 atoms): 1,426 to 3,290 s each on 16 vCPUs (AMD EPYC, Intel Xeon).", "rev-vdW-DF2 relaxation of a slab in our DFT code (64 atoms): 78 s on 16 vCPUs (Intel Xeon).", "rev-vdW-DF2 single point on a slab in our DFT code, with a search for lower electronic states, 3 runs (64 to 75 atoms): 122 to 538 s each on 16 vCPUs (AMD EPYC, Intel Xeon).", "r²SCAN+rVV10 single point on a slab in our DFT code, with a search for lower electronic states, 2 runs (64 to 75 atoms): 151 to 229 s each on 16 vCPUs (AMD EPYC).", "optB88-vdW single point on a slab in our DFT code, with a search for lower electronic states, 2 runs (64 to 75 atoms): 45 to 97 s each on 16 vCPUs (AMD EPYC).", "RPBE single point on a slab in our DFT code, with a search for lower electronic states, 2 runs (64 to 75 atoms): 29 to 167 s each on 16 vCPUs (AMD EPYC, Intel Xeon).", "searches for saddles and their ends with a learned potential, and not DFT (75 atoms): 31 s on one shared H100.", "rev-vdW-DF2 force constants of an adsorbate by finite differences in our DFT code, 2 runs (75 atoms): 892 to 1,568 s each on 16 vCPUs (AMD EPYC, Intel Xeon)."]}